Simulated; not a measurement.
{"formula": "LaSb", "space_group": "Fm-3m", "property": "relaxed structure and ground state", "method": {"name": "PBEsol", "program": "dft", "in_general": "The crystal is relaxed with density functional theory in a plane-wave PAW code, using PBEsol, a GGA functional, with spin. DFT starts from a learned potential's guess (PET-MAD or PET-OMat) where that lies near the starting structure, and from the starting structure too where the guess goes far. A few collinear magnetic orders are tried wherever a moment survives, and the relaxation keeps the starting symmetry unless such an order lowers it. All this is at 0 K, for perfectly ordered crystals, without zero-point energy, spin–orbit coupling, a Hubbard U or long-range dispersion forces."}, "values": {"volume_Å3_per_atom": 33.58, "density_g_per_cm3": 6.44, "formation_energy_eV_per_atom": -1.255, "band_gap_eV": 0.0, "magnetic_order": "none"}, "structure": {"cell": {"a": 6.452}, "sites": [["La", "4a", 0, 0, 0], ["Sb", "4b", 0.5, 0.5, 0.5]], "relaxed_in": "PBEsol", "starting_structure": "a measured one from the Crystallography Open Database", "before_relaxation": {"space_group": "Fm-3m", "cell": {"a": 6.49}, "sites": [["La", "4a", 0, 0, 0], ["Sb", "4b", 0.5, 0.5, 0.5]]}}, "measured": ["Measured at an unlisted temperature: a = 6.490 Å (Abdusalyamova et al., Journal of the Less-Common Metals 166, 221, 1990; COD 1537613). The relaxed volume is 1.8% smaller."], "notes_on_the_results": {"notes": ["Relaxed LaSb: space group Fm-3m, 2 atoms in the primitive cell, 33.58 Å³ per atom, 6.44 g/cm³", "Neighbours: La has 6 Sb at 3.23 Å [octahedron]. Sb has 6 La at 3.23 Å [octahedron].", "Formation energy: −1.255 eV per atom, from double hcp La (space group P6_3/mmc) and rhombohedral Sb (space group R-3m).", "Magnetism: no moments. No lower state came from starting with parallel spins.", "Band gap (PBEsol): none, as the valence and conduction bands overlap, by at least 0.49 eV. The density of states at the Fermi level, averaged over about 0.1 eV, is 0.13 per eV per atom."]}, "run_times": {"this_calculation": ["PBEsol single point, 4 runs (2 atoms): from 1 s (9×9×9 k-mesh, light settings) to 6 s (9×9×9 k-mesh, spin-polarised, light settings) on 4 vCPUs, summing to 11 s.", "PBEsol relaxation, 2 runs (2 atoms): 5 s (11×11×11 k-mesh, 6 steps) and 6 s (15×15×15 k-mesh, 4 steps) on 4 vCPUs (AMD EPYC).", "PBEsol single point with band energies, 4 runs (2 atoms, 9×9×9 k-mesh): from 1 s (bands at 8 k-points) to 3 s (bands at 333 k-points) on 4 vCPUs (AMD EPYC), summing to 8 s.", "Together these used 2.0 vCPU-minutes."]}}